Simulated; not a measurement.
{"formula": "PdPt5", "space_group": "P4/mmm", "property": "orbital make-up of the electronic states", "method": {"name": "r²SCAN, with Löwdin's projections of the states", "program": "our DFT code", "known_error": "In our tests on 61 crystals, our DFT code and VASP agreed within 0.05 eV on a centre and 1 point on a share nine times in ten, but another choice of orbitals often changes a share by 10 to 60% of itself, and typically moves a centre by 0.1 eV, or by 0.3 for an early metal's d and 0.7 for a metal's p."}, "notes": ["Our DFT code projects the states on free atoms' orbitals, made orthogonal by Löwdin's method, and our own script averages over energy, so counts and shares are approximate.", "A shell's centre is the mean energy of the middle 80% of its filled states, over all its element's atoms, and its marks are the means around their 10% and 90% points. Its count includes its share of the bonds, so a formally empty shell has one too.", "Energies are from the Fermi level, and states are counted down to −12 eV. A shell may have gaps between its marks, so its centre is a mean and needn't be a level. Weight in a distant band can pull a mark far out, and the centre too.", "Densities of states are of both spins, and are converged to about 5%, except beside narrow peaks and in dips. Those at the Fermi level are averaged over about 0.1 eV, so beside a steep edge they take in its tail.", "The rest of the states lies in shells that aren't named, such as most elements' outer s, or in no orbital, as between the atoms. Most metals' empty p shells aren't projected on, so their neighbours' counts and shares take in part of that weight.", "These states are calculated without spin–orbit coupling, which would split Pt 5d."], "caution": "The crystal's structure or ground state is in some doubt; see the notes after the results.", "values": {"filled_shells": {"Pd 4d": {"electrons_per_atom": 9.2, "centre_eV": -2.78, "lower_mark_eV": -5.2, "upper_mark_eV": -0.5}, "Pt 5d": {"electrons_per_atom": 8.9, "centre_eV": -3.37, "lower_mark_eV": -6.1, "upper_mark_eV": -0.6}}, "states_at_the_fermi_level_per_eV_per_atom": 1.69, "mean_states_per_eV_per_atom_in_ranges_from_the_fermi_level": {"−1.5 to 0 eV": 1.36, "−0.3 to 0 eV": 1.73, "0 to 0.3 eV": 1.32, "0 to 1.5 eV": 0.56}, "shares_at_the_fermi_level_percent": {"Pt 5d": 81, "Pd 4d": 15, "the rest": 4}, "states_at_the_fermi_level_per_eV_per_atom_of_its_element": {"Pd 4d": 1.54, "Pt 5d": 1.64}}, "structure": {"cell": {"a": 2.782, "c": 11.804}, "sites": [["Pd", "1a", 0, 0, 0], ["Pt", "1d", 0.5, 0.5, 0.5], ["Pt", "2g", 0, 0, 0.3329], ["Pt", "2h", 0.5, 0.5, 0.1658]], "relaxed_in": "r²SCAN", "starting_structure": "a calculated one from the Alexandria database"}, "ground_state": {"method": "r²SCAN", "program": "our DFT code", "energy_above_hull_meV_per_atom": 13, "magnetic_order": "ferromagnetic", "kind_of_order_is_decided_in_this_method": false}, "notes_on_the_results": {"notes": ["Within 1.5 eV of the Fermi level the density of states, per eV and atom and averaged over about 0.1 eV, is highest (1.75) at −0.20 eV. Within 1.5 eV of the Fermi level it is lowest (0.25) at +1.15 eV.", "The remaining notes are on the crystal's structure and ground state.", "The magnetic order is undecided, since the lowest states are too close to rank with confidence. DFT often gives a metal weak moments that the real one lacks, so this one's may not be real.", "Spin–orbit coupling takes the ground state's largest spin moment from 0.29 to 0.16 μB."]}, "run_times": {"this_property": ["Our DFT code, r²SCAN single point with density of states, 3 runs (6 atoms, 3,456-point k-mesh for the density of states, spin-polarised): from 32 s (507 k-points) to 45 s (1,805 k-points) on 16 vCPUs (AMD EPYC), summing to 1.9 min."]}}